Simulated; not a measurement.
{"formula": "HfZrO", "space_group": "P2_1/c", "property": "band gap", "method": {"name": "HSE06, without phonons or spin–orbit coupling", "program": "dft", "known_error": "In our tests HSE06 closed several narrow gaps, of up to 0.3 eV, and an optical one of 0.75 eV. A zero can also be false where the real crystal has a lower symmetry."}, "notes": ["The calculation keeps the crystal's symmetry, so it could miss a gap that needs orbitals or charges to order, or atoms to pair."], "structure": {"cell": {"a": 5.558, "b": 5.154, "c": 6.52, "beta": 90.32}, "sites": [["Hf", "4e", 0.0812, 0.2402, 0.375], ["Zr", "4e", 0.417, 0.7456, 0.8734], ["O", "4e", 0.2436, 0.0015, 0.1201]], "relaxed_in": "r²SCAN", "starting_structure": "a calculated one from the Alexandria database"}, "values": {"band_gap_eV": 0.0}, "ground_state": {"method": "r²SCAN", "program": "dft", "energy_above_hull_meV_per_atom": 23, "band_gap_eV": 0.0, "band_gap_with_spin_orbit_eV": 0.0, "magnetic_order": "none"}, "run_times": {"this_property": ["HSE06 single point with band energies (12 atoms, 80 k-points, bands at 6 k-points): 4.3 min on 16 vCPUs (AMD EPYC)."]}}